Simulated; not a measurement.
{"what": "The passage of one Y atom through monolayer 1H-WS₂ with two S vacancies, one in each face and as close as they can be.", "series": ["Metals through monolayer 1H-WS₂ with two S vacancies, one in each face and as close as they can be (the metal changes)", "Y through openings in monolayer 1H-WS₂ (the opening changes)", "Y through sheets with two chalcogen vacancies, one in each face and as close as they can be (the sheet changes)"], "method": "Plane-wave PAW DFT in our DFT code, with a smooth cutoff about 330 eV, Gaussian smearing of 0.01 eV, a dipole correction and a search for lower electronic states at each minimum and top. Structures, and every value that names no other method, are from r²SCAN+rVV10 on Γ alone, at its own lattice constant. The values of HSE06+rVV10, rev-vdW-DF2, RPBE are single points at those structures, and not their own minima or saddles. HSE06's rVV10 has our DFT code's own fitted damping. RPBE has no dispersion. Each value under energies includes the change that r²SCAN+rVV10 gave on a Γ-centred 3×3 k-mesh. The periodic cell is neutral, with one guest, and the sheet free-standing, with no substrate, metal film or field. Energies are static, with no zero-point or thermal terms, and with collinear spin and no spin–orbit coupling.", "search": "The learned potential PET-MAD-S 1.6 proposed the structures: it dropped the atom on up to ten spots of each face (or of one, where they're alike) and put it at 16 random places in the sheet, all within 2.4 Å of the defect's middle, and relaxed 7 ways through, of which 1 had its minima relaxed in DFT. The minima and tops given here were then relaxed in r²SCAN+rVV10, with every atom free and the cell fixed, the tops by a climbing elastic band. The atom was also dropped into the widest channel in r²SCAN+rVV10 itself. The path is the lowest over all those hops, which may be joined through copies by symmetry. Hops that looked far lower than the highest weren't climbed. No path was tried on which the atom stays behind in place of one of the sheet's, so a lower route may exist.", "lab_check": "The barriers are unchecked, as we found no measured one for a metal's passage through a known opening. Against related measurements, mostly on supported sheets or bulk crystals, r²SCAN+rVV10 missed two of our marks. Taking a top under the free atom's energy plus 0.3 eV as passable, it gave 4 of 5 reported outcomes (3 of them inferred with DFT's help), but not the only one that was blocked, Au at bilayer silica. For K on graphene it gave a binding 46% (0.46 eV) stronger, and a height just over 7% lower, than those on graphite, against marks of 25% and 7%. It met our marks on 6 bond lengths in graphene's holes (1.2% off on average; 4 are EXAFS fits of N-doped carbon powders) and on adatoms' sites and magnetism (5 of 6 right, but not Co's site).", "known_errors": "The search can miss a lower path or minimum. A second one, with other random starts and twice the effort, moved 5 of 58 random cases' barriers by over 0.1 eV: one down by 0.4 eV (53%), and four up by 8 to 14%. Another learned potential led DFT to a barrier over 0.1 eV lower in 2 of 27 (by 4 to 5%), and to such a deeper minimum in 1 of 28 (by 7% of its binding). Cells about twice as large moved 10 barriers by 0.05 eV on average (1.5% of their mean, but 45% of the smallest), and their binding energies by up to 7%, though the cases that depend most on the k-mesh weren't among them. In 4 cases VASP, on the same structures, differed by up to 0.02 eV in the barrier (at most 8%) and up to 0.13 eV in the binding energy (29% of that one).", "definitions": "A minimum counts if the guest has pulled none of the sheet's atoms from its place and lies within 3.2 Å of the defect's axis, or else only where no other was found. A landing is the lowest such one that an atom dropped from that side relaxed into, which can lie within the sheet, or at which the proposed paths stopped at over 2.1 Å from the middle on that side, if the way from there has the same top. A barrier is the path's top over that landing, so it leaves out the energy to get away again afterwards. The binding energy is the free atom's and the empty sheet's, less that of the deepest minimum that counts, which needn't lie on the path. A height is over the sheet's middle plane, as that lies about the atom. The solid metal is hcp Y.", "empty_sheet": {"cell": "W27S52", "unstrained_lattice_constant_A": 3.17, "faces_are_alike": true, "widest_straight_channel_radius_to_the_nuclei_A": 1.73, "cell_moment_muB": {"r²SCAN+rVV10": 0.0, "HSE06+rVV10": 0.0, "rev-vdW-DF2": 0.0, "RPBE": 0.0}, "highest_filled_and_lowest_empty_level_from_the_upper_vacuum_eV": {"r²SCAN+rVV10": [-5.91, -4.51], "HSE06+rVV10": [-6.18, -4.34]}, "about": "This is the lowest form that was found from starts near the plain cut. One whose atoms have hopped to other sites could be lower.", "largest_move_as_the_opening_relaxed_A": 0.19}, "free_atom_moment_muB": {"r²SCAN+rVV10": 1.0, "HSE06+rVV10": 1.0, "rev-vdW-DF2": 1.0, "RPBE": 1.0}, "energies": {"barrier_from_above_eV": {"r²SCAN+rVV10": 6.04, "HSE06+rVV10": 6.31, "rev-vdW-DF2": 5.78, "RPBE": 5.77}, "binding_energy_eV": {"r²SCAN+rVV10": 4.94, "HSE06+rVV10": 5.14, "rev-vdW-DF2": 4.67, "RPBE": 3.88}, "top_over_the_free_atom_eV": {"r²SCAN+rVV10": 1.1, "HSE06+rVV10": 1.16, "rev-vdW-DF2": 1.11, "RPBE": 1.9}, "deepest_minimum_over_the_solid_metal_eV": {"r²SCAN+rVV10": -0.61}, "top_over_the_solid_metal_eV": {"r²SCAN+rVV10": 5.43}, "deepest_minimum_over_an_adatom_on_the_perfect_sheet_eV": {"r²SCAN+rVV10": -2.97, "HSE06+rVV10": -3.3, "rev-vdW-DF2": -2.74, "RPBE": -2.64}, "top_over_an_adatom_on_the_perfect_sheet_eV": {"r²SCAN+rVV10": 3.08, "HSE06+rVV10": 3.0, "rev-vdW-DF2": 3.04, "RPBE": 3.13}}, "agreement": {"barrier_from_above": "The 4 functionals span 0.54 eV (9% of r²SCAN+rVV10's value), and agree on the sign.", "binding_energy": "The 4 functionals span 1.26 eV (26% of r²SCAN+rVV10's value), and agree on the sign.", "top_over_the_free_atom": "The 4 functionals span 0.80 eV (73% of r²SCAN+rVV10's value), and agree on the sign."}, "rates": {"about": "log₁₀ of the passages a second of an atom at the upper landing, by Arrhenius's law with an assumed, and not calculated, attempt frequency of 10¹³ per second. It leaves out getting away on the far side, and the atom's leaving by easier ways.", "at_100_C": {"r²SCAN+rVV10": -68.6, "HSE06+rVV10": -72.2, "rev-vdW-DF2": -65.1, "RPBE": -64.9, "spread_in_decades": 7.3}, "at_400_C": {"r²SCAN+rVV10": -32.2, "HSE06+rVV10": -34.2, "rev-vdW-DF2": -30.3, "RPBE": -30.2, "spread_in_decades": 4.0}}, "landing_from_above": {"height_A": 2.34, "nearest_neighbours_A": {"W": [2.87, 2.94, 2.96], "S": [2.98, 3.02, 3.07, 3.14]}, "guest_hirshfeld_moment_muB": 0.3, "guest_bader_charge_e": 1.55, "largest_move_of_a_sheet_atom_A": 0.16, "cell_moment_muB": {"r²SCAN+rVV10": 1.0, "HSE06+rVV10": 1.0, "rev-vdW-DF2": 1.0, "RPBE": 1.0}, "highest_filled_and_lowest_empty_level_from_the_upper_vacuum_eV": {"r²SCAN+rVV10": [-4.66, -4.0], "HSE06+rVV10": [-4.9, -3.85]}}, "top_of_the_path": {"height_A": -0.86, "nearest_neighbours_A": {"S": [2.67, 2.77, 2.87], "W": [2.68, 2.68, 2.92, 3.19, 3.59]}, "guest_hirshfeld_moment_muB": 0.04, "guest_bader_charge_e": 1.52, "sheet_bonds_opened": ["W–W from 2.84 to 5.31 Å", "S–W from 2.40 to 3.83 Å", "W–W from 2.84 to 4.88 Å", "S–W from 2.39 to 2.92 Å", "S–W from 2.45 to 4.06 Å"], "sheet_bonds_made": ["S–W from 4.14 to 2.43 Å"], "largest_move_of_a_sheet_atom_A": 2.51, "cell_moment_muB": {"r²SCAN+rVV10": 1.0, "HSE06+rVV10": 1.0, "rev-vdW-DF2": 1.0, "RPBE": 1.0}, "highest_filled_and_lowest_empty_level_from_the_upper_vacuum_eV": {"r²SCAN+rVV10": [-5.29, -4.92], "HSE06+rVV10": [-5.54, -4.8]}, "energy_of_bending_the_sheet_alone_eV": 7.47}, "path": {"about": "From above to below, in r²SCAN+rVV10, without the finer mesh. Energies count from the landing from above, and the images' include the smearing's entropy.", "steps": [{"minimum_eV": 0.0, "height_A": 2.34, "nearest_neighbours_A": {"W": [2.87, 2.94, 2.96], "S": [2.98, 3.02, 3.07, 3.14]}}, {"hop": "climbed", "top_eV": 5.97, "images_height_A": [2.34, 2.22, 1.48, 0.21, -0.86, -2.16, -2.36, -2.52, -2.34], "images_eV": [0.0, 2.32, 4.12, 5.7, 5.97, 4.65, 2.98, 1.88, 0.0], "images_cell_moment_muB": [1.0, 1.0, 1.0, 1.0, 1.0, 1.0, 1.0, 1.0, 1.0]}, {"minimum_eV": 0.0, "height_A": -2.34, "nearest_neighbours_A": {"W": [2.87, 2.94, 2.96], "S": [2.98, 3.02, 3.07, 3.14]}}], "crosses_this_far_from_the_axis_A": 1.2}, "structures": {"about": "Cartesian positions in Å, from r²SCAN+rVV10, of the guest and of 24 of the sheet's atoms about its way.", "cell": [[14.265, 8.236, 0.0], [-14.265, 8.236, 0.0], [0.0, 0.0, 17.0]], "empty": ["W 3.12 -1.80 0.00", "W 1.42 0.82 0.00", "S 3.05 0.02 1.56", "S 3.05 0.02 -1.56", "S -4.74 2.74 1.56", "S -4.74 2.74 -1.56", "W -1.42 0.82 0.00", "W -3.15 3.62 0.00", "S -1.54 2.64 1.56", "S -1.54 2.64 -1.56", "W 0.00 3.60 0.00", "S 1.54 2.64 1.56", "S 1.54 2.64 -1.56", "W 3.15 3.62 0.00", "W -1.56 -4.54 0.00", "W -3.12 -1.80 0.00", "S -1.51 -2.65 1.56", "S -1.51 -2.65 -1.56", "W 0.00 -1.64 0.00", "S 1.51 -2.65 1.56", "S 1.51 -2.65 -1.56", "W -4.71 0.92 0.00", "S -3.05 0.02 1.56", "S -3.05 0.02 -1.56"], "landing_from_above": ["Y -0.15 0.12 2.30", "W 3.16 -1.82 -0.02", "W 1.49 0.78 -0.05", "S 3.07 -0.01 1.55", "S 3.13 -0.02 -1.60", "S -4.74 2.74 1.56", "S -4.76 2.75 -1.57", "W -1.53 0.87 -0.10", "W -3.16 3.63 -0.01", "S -1.55 2.64 1.54", "S -1.56 2.73 -1.61", "W -0.01 3.61 -0.03", "S 1.51 2.60 1.55", "S 1.54 2.67 -1.58", "W 3.14 3.61 0.01", "W -1.56 -4.52 0.01", "W -3.14 -1.80 -0.03", "S -1.50 -2.61 1.55", "S -1.54 -2.66 -1.58", "W 0.05 -1.66 -0.05", "S 1.54 -2.64 1.55", "S 1.57 -2.69 -1.59", "W -4.73 0.92 -0.01", "S -3.06 0.02 1.54", "S -3.16 -0.02 -1.61"], "top_of_the_path": ["Y -0.65 0.70 -1.09", "W 3.26 -1.87 0.16", "W 1.73 0.65 0.15", "S 3.24 -0.06 1.77", "S 3.26 -0.08 -1.45", "S -4.74 2.81 1.62", "S -4.86 2.89 -1.68", "W -3.22 1.10 -1.72", "W -3.25 3.77 -0.03", "S -1.63 2.69 1.38", "S -1.78 3.00 -1.83", "W -0.01 3.63 0.00", "S 1.51 2.61 1.59", "S 1.54 2.51 -1.50", "W 3.14 3.58 0.07", "W -1.52 -4.52 0.01", "W -3.07 -1.84 -0.36", "S -1.54 -2.53 1.44", "S -1.27 -2.74 -1.62", "W 0.27 -1.82 0.05", "S 1.63 -2.74 1.71", "S 1.75 -2.77 -1.48", "W -5.04 1.07 0.03", "S -2.86 0.28 0.53", "S -2.98 -0.65 -3.02"]}, "run_times": ["relaxation with r²SCAN+rVV10 in our DFT code (3 atoms): 5 s on 8 vCPUs (AMD EPYC).", "starting structures, relaxed by the learned potential PET-MAD-S 1.6 (79 atoms): 45 s on 4 vCPUs (AMD EPYC).", "r²SCAN+rVV10 relaxations in our DFT code, with searches for lower electronic states, 18 runs (79 to 80 atoms): 65 to 359 s each on 16 vCPUs (AMD EPYC).", "a search for resting places and paths, by the learned potential PET-MAD-S 1.6 (80 atoms): 1,995 s on 8 vCPUs (AMD EPYC).", "r²SCAN+rVV10 climbing elastic band in our DFT code, with a search for lower electronic states at its top (80 atoms): 1,276 s on 16 vCPUs (AMD EPYC).", "single points in our DFT code, with searches for lower electronic states, by r²SCAN+rVV10, rev-vdW-DF2, RPBE, 4 runs (1 to 80 atoms): 49 to 709 s each on 16 vCPUs (AMD EPYC, Intel Xeon).", "HSE06+rVV10 single point in our DFT code, started from r²SCAN+rVV10's, with searches for lower electronic states, 4 runs (1 to 80 atoms): 14 to 46 s each on one H200.", "single points in our DFT code, with searches for lower electronic states, by r²SCAN+rVV10 (79 atoms): 178 s on 16 vCPUs (AMD EPYC).", "r²SCAN+rVV10 relaxation of the solid metal in our DFT code (2 atoms): 35 s on 8 vCPUs (AMD EPYC)."]}